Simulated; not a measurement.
{"formula": "Tl3Cr2USe6", "space_group": "C2/m", "property": "magnetic ground state among collinear orders", "method": {"name": "r²SCAN+rVV10", "program": "dft", "known_error": "On compounds of Ce, Yb and the actinides in our tests, it told rightly whether a magnet has a net moment or is an antiferromagnet in 29 of 41, and gave moments to 30 of 43 that have no magnetic order. Its competing phases and elements may have used any of our builds. Put on one zero, their energies agreed within 0.13 meV per atom in nine of ten, but about one magnetic run in fifty ended in another state."}, "notes": ["The moments are spins alone, and a site's is that within a sphere whose radius is about 0.4 of its atom's shortest bond.", "A label such as Se1 counts that element's sites, in the structure's order.", "The values with spin–orbit coupling rest on a further run, with no atom moved and the spins started along c. All the others leave it out. A small change in an actinide's spin doesn't show that the coupling matters little.", "The polarisation is averaged over about 0.1 eV.", "A partly filled 5f shell has several states in r²SCAN, and a calculation can end in one that is up to 0.1 eV per atom above the lowest, with another gap and another ranking of the magnetic orders.", "The moments on uranium are the spins alone, without the orbital moment, which opposes the spin and is usually as large or larger. The real moments on uranium, and their order, may be quite different, or they may vanish.", "The fillings of the 5f orbitals in these states weren't compared, so some of the difference between them may not be a coupling of the spins.", "Without a U, r²SCAN+rVV10 can turn an insulating sulfide or selenide with moments into a metal, as r²SCAN did GaV₄S₈ in our tests, though most such metals had no gap in HSE06 either.", "r²SCAN+rVV10 can give a metal moments that are too large, or that the real one lacks, and can choose the wrong order."], "caution": "Some of these results are doubtful; see the notes after them.", "values": {"magnetic_order": "ferromagnetic", "kind_of_order_is_decided_in_this_method": true, "net_moment_μB_per_formula_unit": 9.0, "magnetisation_T": 0.35, "site_moments_μB": {"Cr": 3.2, "U": 2.19, "Se1": -0.1, "Se2": -0.1}, "spin_polarisation_at_fermi_level_percent": 100, "whole_band_gap_of_the_insulating_spin_eV": 0.95, "with_spin_orbit": {"sizes_of_spin_moments_μB": {"Cr": 3.21, "U": 2.0}, "net_spin_moment_μB_per_formula_unit": 8.85}, "without_it_on_the_same_k_points": {"sizes_of_spin_moments_μB": {"Cr": 3.2, "U": 2.19}, "net_spin_moment_μB_per_formula_unit": 9.0}, "list_of_orders": [{"order": "parallel spins", "energy_meV_per_magnetic_atom": 0}, {"order": "spins opposed in none of the Cr–Cr pairs at 3.85 Å, none of the Cr–U pairs at 3.87 Å and half at 8.10 Å", "energy_meV_per_magnetic_atom": 11.1}, {"order": "spins opposed in none of the Cr–Cr pairs at 3.85 Å, none of the Cr–U pairs at 3.87 Å and all at 8.10 Å", "energy_meV_per_magnetic_atom": 24}, {"order": "spins opposed in all of the Cr–Cr pairs at 3.85 Å, half of the Cr–U pairs at 3.87 Å and half at 8.10 Å", "energy_meV_per_magnetic_atom": 73}, {"order": "Cr opposed to U (spins opposed in none of the Cr–Cr pairs at 3.85 Å, all of the Cr–U pairs at 3.87 Å and all at 8.10 Å)", "energy_meV_per_magnetic_atom": 84}]}, "structure": {"cell": {"a": 6.723, "b": 11.606, "c": 8.09, "beta": 106.4}, "sites": [["Tl", "2a", 0, 0, 0], ["Tl", "4g", 0, 0.3421, 0], ["Cr", "4h", 0, 0.1666, 0.5], ["U", "2d", 0, 0.5, 0.5], ["Se", "4i", 0.2035, 0, 0.6871], ["Se", "8j", 0.2446, 0.3202, 0.6932]], "relaxed_in": "r²SCAN+rVV10", "starting_structure": "a calculated one from the Alexandria database"}, "ground_state": {"method": "r²SCAN+rVV10", "program": "dft", "energy_above_hull_meV_per_atom": 19}, "notes_on_the_results": {"notes": ["By their coarse meshes of k-points, the list's energies can be several meV off.", "This is the lowest state found from 13 collinear starts. The list's distances and energies, per Cr or U atom, are from rougher runs with fewer k-points, on the structure relaxed from parallel spins. With the two compared states relaxed and with the full k-points, the best other state of short period (spins opposed in none of the Cr–Cr pairs at 3.85 Å, none of Cr–U at 3.87 Å and all at 8.10 Å) lies 24 meV per Cr or U atom higher. An order that turns over less often, as with two layers up and two down, or unevenly, as with one spin in four, lies closer to parallel spins, at +10.6 meV per Cr or U atom with the full k-points, but isn't counted as the best other state. The list leaves out further states, from +81 up.", "It is a half-metal, with its gap in the minority spin. r²SCAN puts the filled 5f levels of uranium too high and the empty ones too low, which can close a gap, and then makes its magnetic order and spin polarisation unreliable."]}}